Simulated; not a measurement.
{"formula": "LiUCl6", "space_group": "C2", "property": "magnetic ground state among collinear orders", "method": {"name": "r²SCAN+rVV10", "program": "dft", "known_error": "On compounds of Ce, Yb and the actinides in our tests, it told rightly whether a magnet has a net moment or is an antiferromagnet in 29 of 41, and gave moments to 30 of 43 that have no magnetic order. Its competing phases and elements may have used any of our builds. Put on one zero, their energies agreed within 0.13 meV per atom in nine of ten, but about one magnetic run in fifty ended in another state."}, "notes": ["The moments are spins alone, and a site's is that within a sphere whose radius is about 0.4 of its atom's shortest bond.", "A label such as Cl1 counts that element's sites, in the structure's order.", "The values with spin–orbit coupling rest on a further run, with no atom moved and the spins started along c. All the others leave it out. A small change in an actinide's spin doesn't show that the coupling matters little.", "A partly filled 5f shell has several states in r²SCAN, and a calculation can end in one that is up to 0.1 eV per atom above the lowest, with another gap and another ranking of the magnetic orders. In our tests against measurement, r²SCAN bound uranium's fluorides and chlorides too strongly, by 0.06 to 0.24 eV per atom, and most at its highest valences.", "The moments on uranium are the spins alone, without the orbital moment, which opposes the spin and is usually as large or larger. The real moments on uranium, and their order, may be quite different, or they may vanish.", "r²SCAN puts the filled 5f levels of uranium too high and the empty ones too low, so the real gap may be much wider than r²SCAN's, as it was by 1.5 to 2 eV in our tests of three dioxides.", "With spin–orbit coupling a gap in r²SCAN+rVV10 is usually too narrow, so it needn't be nearer the real one than the gap without."], "caution": "Some of these results are doubtful; see the notes after them.", "structure": {"cell": {"a": 6.381, "b": 10.94, "c": 6.388, "beta": 110.71}, "sites": [["Li", "2a", 0, 0, 0], ["U", "2b", 0, 0.1686, 0.5], ["Cl", "4c", 0.2358, 1.0041, 0.7562], ["Cl", "4c", 0.2457, 0.3296, 0.7503], ["Cl", "4c", 0.242, 0.1614, 0.261]], "relaxed_in": "r²SCAN+rVV10", "starting_structure": "a calculated one, made by putting other elements into a structure from the Materials Project or the Crystallography Open Database and relaxing it with the learned potential PET-OMat"}, "values": {"magnetic_order": "ferromagnetic", "kind_of_order_is_decided_in_this_method": false, "net_moment_μB_per_formula_unit": 1.0, "magnetisation_T": 0.056, "site_moments_μB": {"U": 1.09, "Cl1": -0.04, "Cl2": -0.03, "Cl3": -0.04}, "with_spin_orbit": {"sizes_of_spin_moments_μB": {"U": 1.0}, "net_spin_moment_μB_per_formula_unit": 0.93}, "without_it_on_the_same_k_points": {"sizes_of_spin_moments_μB": {"U": 1.09}, "net_spin_moment_μB_per_formula_unit": 1.0}, "list_of_orders": [{"order": "spins opposed in none of the U–U pairs at 6.33 Å and half at 6.38 Å", "energy_meV_per_magnetic_atom": -0.2}, {"order": "spins opposed in half of the U–U pairs at 6.33 Å and half at 6.38 Å", "energy_meV_per_magnetic_atom": -0.1}, {"order": "spins opposed in all of the U–U pairs at 6.33 Å and half at 6.38 Å", "energy_meV_per_magnetic_atom": -0.1}, {"order": "spins opposed in all of the U–U pairs at 6.33 Å and none at 6.38 Å", "energy_meV_per_magnetic_atom": -0.1}, {"order": "parallel spins", "energy_meV_per_magnetic_atom": 0}]}, "ground_state": {"method": "r²SCAN+rVV10", "program": "dft", "energy_above_hull_meV_per_atom": 10}, "notes_on_the_results": {"notes": ["By their coarse meshes of k-points, the list's energies can be several meV off.", "The lowest orders that were compared lie within 1 meV per magnetic atom of each other, so in this method the crystal would order only below about 10 K, if at all, unless other pairs of spins couple more strongly.", "The crystal's relaxation moved far from the starting structure.", "The crystal's strongest bonds, judged by their lengths, formed chains before its relaxation, and now form a three-dimensional network.", "The crystal lies 10 meV per atom above another structure of this formula, one built by analogy with a form of BaUI₆, in space group C2/c.", "The magnetic order is undecided, since the lowest states are too close to rank with confidence. One of them has opposed spins and no net moment, and the values are for another.", "No state is clearly lower than this one, of those found from 11 collinear starts. The list's distances and energies, per U, are from rougher runs with fewer k-points, on the structure relaxed from parallel spins. With the full k-points, and relaxed only where that promised a gain, the best other state lies 0.2 meV per U lower. That is so slight that parallel spins are shown by convention. The gap depends on the order: in r²SCAN+rVV10 and on the same k-points, another state, with opposed spins and no net moment, has a gap that is 0.11 eV wider. The list leaves out further states, from +0.1 up."]}}